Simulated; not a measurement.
{"material": "amorphous Sc₀.₈Pr₀.₂O₁.₅ on GaN", "family": "amorphous insulators on GaN and silicon carbide", "design": {"channel": "GaN", "host": "Sc", "guest": "Pr", "share": 0.2, "nitrogen": 0}, "what": "one cell of amorphous Sc₀.₈Pr₀.₂O₁.₅", "formula": "Pr8Sc32O60", "method": "Quenched from the melt with the learned potential PET-MAD, which also gave the vibrations, and relaxed with its cell in r²SCAN (our DFT code). The gap with vibrations is from one snapshot, so its difference from the gap at rest is noisy. A gap is at Γ. It passes over one filled level for every 20 anions, and up to as many empty ones that are spread over fewer than ten atoms. Our DFT code is version 0.2.0, and VASP is version 6.6.1, in our patched build r10. PET-MAD gives forces in two ways, as the gradient of its energy and by a quicker direct prediction, which needn't agree with it. This cell was quenched with the gradient, and the glasses in the method's own check against measurements with the direct forces. The optical permittivity is from r²SCAN in VASP.", "check_against_measurements": {"summary": "Barriers for holes were compared with 18 photoemission values from three groups, mostly of simple oxides on GaN. A change of insulator within one group's values was 0.63 eV off, against 1.03 eV for predicting no change, but among the metal oxides alone it was hardly better than predicting no change. Barriers for electrons failed the same check (1.6 eV off, no better than no change), and oxynitrides, the interface's own dipole and the other properties are unchecked.", "properties": {"barrier for holes": {"bar": "missed, with an error in a change of 0.63 eV, where 0.5 was allowed and predicting no change gives 1.03", "least_change_taken_as_resolved": "0.65 eV"}}, "failed": {"barrier for electrons": "an error in a change of 1.63 eV, against a bar of 0.50 and 1.60 for predicting no change"}}, "known_limit": "Against 12 measured cases on GaN and SiC, ten of this method's conduction edges were within about 0.8 eV, as often high as low. MgO's was about 3 eV too low, and that of an oxide of Al and Ti 1.5 eV too high. So a change in the barrier for electrons between insulators was no better than predicting none. Where our DFT code holds a lanthanide's 4f shell in the core, it uses pslibrary's PAW files with an added f projector. That projector was set by agreement with VASP, so a repeat in VASP isn't wholly independent.", "caveats": ["The learned potential treated Pr as La. DFT has Pr with its 4f shell in the core, so the edges leave out any 4f levels.", "By our own rule, a cell is partly crystallised if its cations' strongest Bragg peak is over half a perfect crystal's. Glassy ones have 0.15 to 0.4 of it, and some lie between.", "The hybrid's gaps of these glasses can miss those of real films by about 2 eV either way. Silica's is 9.9 eV against a measured 8.9 (Afanas'ev and Stesmans, 2000), and MgO's barriers on GaN are 2.3 eV for holes and 0.1 for electrons, against a measured 1.2 and 2.8 (Supardan and colleagues, 2019)."], "quench_ps": 13.8, "partly_crystallised": false, "density_g_cm3": 4.403, "optical_permittivity_zz": 4.189, "gap_ev": {"r2scan": 4.08, "hse06": 5.153, "dielectric_dependent_pbe0": 5.802, "dielectric_dependent_pbe0_with_vibrations": 5.365}, "cations": {"Pr": {"anions_around": 7.125, "median_bond_angstrom": 2.44}, "Sc": {"anions_around": 5.688, "median_bond_angstrom": 2.095}}, "largest_force_left_ev_angstrom": 0.033, "structure_from_learned_potential": {"lattice_angstrom": [[11.018, 0.0, 0.0], [0.0, 11.018, 0.0], [0.0, 0.0, 11.018]], "sites_fractional": [["Sc", 0.1647, 0.1816, 0.5961], ["Sc", 0.1819, 0.5983, 0.7011], ["O", 0.2966, 0.6296, 0.8339], ["Pr", 0.0062, 0.7298, 0.1841], ["Pr", 0.8716, 0.7307, 0.5808], ["O", 0.0976, 0.4568, 0.7843], ["Sc", 0.6751, 0.2959, 0.5126], ["Pr", 0.7207, 0.5619, 0.104], ["O", 0.5728, 0.2371, 0.3525], ["O", 0.8396, 0.4568, 0.8368], ["Sc", 0.4513, 0.6662, 0.2152], ["O", 0.7466, 0.4658, 0.5882], ["Sc", 0.0955, 0.8691, 0.7484], ["Sc", 0.0949, 0.0114, 0.9982], ["O", 0.8579, 0.1445, 0.2582], ["O", 0.6777, 0.1187, 0.0719], ["O", 0.3182, 0.2292, 0.4811], ["Sc", 0.4744, 0.4033, 0.3123], ["O", 0.0666, 0.4008, 0.0145], ["O", 0.4702, 0.793, 0.9111], ["Sc", 0.4162, 0.322, 0.6361], ["Sc", 0.4334, 0.5172, 0.8797], ["Sc", 0.8956, 0.0855, 0.6965], ["O", 0.7424, 0.7065, 0.7571], ["O", 0.6682, 0.9239, 0.62], ["O", 0.9641, 0.9261, 0.6182], ["O", 0.6106, 0.5127, 0.9332], ["O", 0.5986, 0.5284, 0.2803], ["Sc", 0.9616, 0.288, 0.1126], ["O", 0.2179, 0.1408, 0.9559], ["Sc", 0.6841, 0.5324, 0.7585], ["O", 0.9965, 0.7117, 0.7883], ["Pr", 0.1691, 0.508, 0.4178], ["O", 0.3025, 0.3633, 0.2372], ["Pr", 0.9394, 0.3935, 0.6551], ["Sc", 0.741, 0.5381, 0.3934], ["Sc", 0.4571, 0.584, 0.5446], ["Sc", 0.5558, 0.7886, 0.7479], ["O", 0.4811, 0.1162, 0.8869], ["Sc", 0.6992, 0.2423, 0.2156], ["O", 0.1327, 0.6475, 0.0126], ["O", 0.7858, 0.3497, 0.3714], ["Sc", 0.3003, 0.7481, 0.9708], ["Sc", 0.596, 0.0517, 0.7329], ["Sc", 0.8174, 0.9669, 0.2576], ["Sc", 0.6013, 0.86, 0.4636], ["O", 0.0248, 0.5774, 0.5601], ["O", 0.5218, 0.4128, 0.5019], ["O", 0.3094, 0.3829, 0.9546], ["O", 0.5206, 0.6069, 0.7239], ["O", 0.3832, 0.5762, 0.3688], ["O", 0.0894, 0.106, 0.4241], ["O", 0.8817, 0.6655, 0.0086], ["O", 0.7944, 0.3498, 0.0959], ["O", 0.3302, 0.1087, 0.2553], ["O", 0.6051, 0.7327, 0.1519], ["O", 0.439, 0.9499, 0.7103], ["Sc", 0.9974, 0.5557, 0.9129], ["Pr", 0.6572, 0.2972, 0.925], ["O", 0.5446, 0.1748, 0.5934], ["O", 0.1942, 0.7661, 0.6351], ["Sc", 0.3209, 0.0534, 0.8082], ["O", 0.8583, 0.5989, 0.2764], ["O", 0.8337, 0.9023, 0.0866], ["O", 0.3062, 0.4948, 0.6052], ["O", 0.7571, 0.1411, 0.8044], ["Sc", 0.2086, 0.2276, 0.3277], ["Sc", 0.2798, 0.9294, 0.2626], ["O", 0.6945, 0.6994, 0.4708], ["O", 0.9556, 0.9531, 0.8625], ["O", 0.5486, 0.3321, 0.1324], ["O", 0.2817, 0.2323, 0.7316], ["O", 0.1288, 0.9293, 0.1537], ["O", 0.9648, 0.1411, 0.0138], ["O", 0.4691, 0.764, 0.563], ["O", 0.8388, 0.1978, 0.5588], ["O", 0.9276, 0.8635, 0.363], ["O", 0.3732, 0.8258, 0.1518], ["Sc", 0.2158, 0.4981, 0.0949], ["Sc", 0.8445, 0.7958, 0.8874], ["O", 0.4259, 0.9474, 0.4212], ["O", 0.6539, 0.9594, 0.3179], ["O", 0.0331, 0.1995, 0.7318], ["O", 0.2141, 0.906, 0.8883], ["Sc", 0.0603, 0.9346, 0.4593], ["O", 0.3788, 0.5899, 0.0689], ["Sc", 0.1634, 0.3034, 0.8697], ["Sc", 0.9384, 0.2359, 0.3954], ["Sc", 0.8127, 0.0457, 0.9686], ["Pr", 0.5688, 0.9071, 0.0606], ["O", 0.1428, 0.585, 0.2385], ["O", 0.6915, 0.9151, 0.8787], ["O", 0.2053, 0.0066, 0.6458], ["O", 0.5217, 0.3714, 0.7729], ["Pr", 0.3885, 0.2192, 0.0697], ["O", 0.0802, 0.3242, 0.5021], ["O", 0.0558, 0.3028, 0.2644], ["Sc", 0.4577, 0.1208, 0.4252], ["Sc", 0.3248, 0.8755, 0.5642], ["O", 0.2053, 0.8493, 0.4047]]}, "structure_after_r2scan": {"lattice_angstrom": [[10.869, 0.211, -0.14], [0.211, 11.223, -0.104], [-0.14, -0.104, 10.908]], "sites_fractional": [["Sc", 0.1705, 0.1786, 0.5914], ["Sc", 0.1748, 0.6079, 0.6942], ["O", 0.2962, 0.6371, 0.8278], ["Pr", 0.0065, 0.7347, 0.187], ["Pr", 0.8718, 0.7442, 0.5807], ["O", 0.1051, 0.4655, 0.7781], ["Sc", 0.6796, 0.2969, 0.5099], ["Pr", 0.7272, 0.5645, 0.1036], ["O", 0.5759, 0.2394, 0.3476], ["O", 0.8523, 0.462, 0.8348], ["Sc", 0.4577, 0.6661, 0.2171], ["O", 0.7438, 0.4618, 0.5873], ["Sc", 0.0902, 0.874, 0.7547], ["Sc", 0.0955, 0.0187, 0.0031], ["O", 0.8433, 0.1285, 0.2756], ["O", 0.6644, 0.1217, 0.0753], ["O", 0.3265, 0.2115, 0.479], ["Sc", 0.4773, 0.4049, 0.3063], ["O", 0.0741, 0.41, 0.0087], ["O", 0.4721, 0.7901, 0.913], ["Sc", 0.4232, 0.3068, 0.6283], ["Sc", 0.4353, 0.5182, 0.8754], ["Sc", 0.9002, 0.102, 0.7046], ["O", 0.7414, 0.7069, 0.758], ["O", 0.6626, 0.9102, 0.6211], ["O", 0.9549, 0.9395, 0.6275], ["O", 0.6164, 0.5107, 0.9294], ["O", 0.6071, 0.5259, 0.2793], ["Sc", 0.9692, 0.3008, 0.097], ["O", 0.2131, 0.1494, 0.956], ["Sc", 0.6922, 0.5342, 0.7584], ["O", 0.9955, 0.7174, 0.7865], ["Pr", 0.1672, 0.4985, 0.4124], ["O", 0.3001, 0.3583, 0.2419], ["Pr", 0.9464, 0.3981, 0.6465], ["Sc", 0.7537, 0.5371, 0.3925], ["Sc", 0.4519, 0.5765, 0.5442], ["Sc", 0.5524, 0.7835, 0.7481], ["O", 0.4782, 0.1127, 0.8903], ["Sc", 0.7024, 0.2469, 0.2141], ["O", 0.1364, 0.653, 0.0112], ["O", 0.7923, 0.3487, 0.3701], ["Sc", 0.3, 0.7503, 0.9729], ["Sc", 0.5973, 0.0418, 0.7378], ["Sc", 0.7992, 0.9617, 0.2746], ["Sc", 0.59, 0.8486, 0.4668], ["O", 0.0153, 0.5768, 0.5516], ["O", 0.5162, 0.4061, 0.5009], ["O", 0.3181, 0.3856, 0.9531], ["O", 0.521, 0.6034, 0.7232], ["O", 0.3855, 0.5722, 0.3623], ["O", 0.0947, 0.099, 0.421], ["O", 0.8814, 0.6716, 0.0103], ["O", 0.7944, 0.3525, 0.0943], ["O", 0.3369, 0.1013, 0.2438], ["O", 0.6119, 0.7354, 0.164], ["O", 0.4359, 0.9471, 0.7114], ["Sc", 0.0009, 0.5608, 0.9083], ["Pr", 0.6513, 0.2974, 0.9264], ["O", 0.5573, 0.1687, 0.5898], ["O", 0.1745, 0.7743, 0.6252], ["Sc", 0.3179, 0.0532, 0.8104], ["O", 0.8685, 0.5957, 0.275], ["O", 0.8127, 0.904, 0.0986], ["O", 0.2974, 0.5029, 0.5959], ["O", 0.7539, 0.1384, 0.8107], ["Sc", 0.2158, 0.2191, 0.325], ["Sc", 0.2769, 0.9288, 0.2651], ["O", 0.698, 0.6979, 0.4672], ["O", 0.9552, 0.9512, 0.8783], ["O", 0.547, 0.3384, 0.1281], ["O", 0.289, 0.2285, 0.7285], ["O", 0.1226, 0.9266, 0.1532], ["O", 0.9551, 0.1424, 0.0221], ["O", 0.4621, 0.7567, 0.5629], ["O", 0.847, 0.2059, 0.5626], ["O", 0.921, 0.8605, 0.3752], ["O", 0.3739, 0.8243, 0.1534], ["Sc", 0.223, 0.5051, 0.0919], ["Sc", 0.8421, 0.7988, 0.8885], ["O", 0.4134, 0.9437, 0.4259], ["O", 0.6307, 0.9756, 0.339], ["O", 0.0399, 0.2121, 0.7342], ["O", 0.2165, 0.9118, 0.8919], ["Sc", 0.0595, 0.9352, 0.4695], ["O", 0.3857, 0.5922, 0.066], ["Sc", 0.1737, 0.3115, 0.8619], ["Sc", 0.9423, 0.2279, 0.3907], ["Sc", 0.806, 0.0452, 0.98], ["Pr", 0.5677, 0.9047, 0.0626], ["O", 0.1455, 0.587, 0.2353], ["O", 0.6859, 0.9183, 0.8782], ["O", 0.1962, 0.0064, 0.6488], ["O", 0.5177, 0.3686, 0.7707], ["Pr", 0.3922, 0.2161, 0.0703], ["O", 0.0882, 0.3197, 0.4944], ["O", 0.0533, 0.2874, 0.2564], ["Sc", 0.4817, 0.1048, 0.4143], ["Sc", 0.3183, 0.8739, 0.5646], ["O", 0.1996, 0.8474, 0.4007]]}, "run_times": ["r²SCAN and HSE06 on the channel's crystal in our DFT code (4 atoms): 11 s on 16 vCPUs (Intel Xeon).", "melt and quench of the insulator on the channel with PET-MAD, 10 runs (287 atoms): 831 to 2,066 s each on 16 vCPUs (AMD EPYC).", "r²SCAN relaxation of the stack in our DFT code, 10 runs (377 atoms): 395 to 1,135 s each on 16 vCPUs (AMD EPYC, Intel Xeon).", "melt, quench and vibrations of the glass with PET-MAD, on its energy's gradient, 6 runs (100 atoms): 3,071 to 3,277 s each on 4 vCPUs (AMD EPYC).", "r²SCAN relaxation of the glass in our DFT code, 6 runs (100 atoms): 105 to 615 s each on 16 vCPUs (AMD EPYC, Intel Xeon).", "levels of the glass in our DFT code, once with HSE06 and twice with dielectric-dependent PBE0, 6 runs (100 atoms): 379 to 665 s each on 16 vCPUs (Intel Xeon)."]}